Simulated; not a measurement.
{"formula": "InGaSe3", "space_group": "Cc", "property": "band gap under pressure", "method": {"name": "r²SCAN+rVV10, from cells of slightly less and more volume with the shape and atoms relaxed, at 0 K", "program": "dft", "known_error": "In our tests of r²SCAN on nine mostly stiff crystals without moments, the gap's dE/d ln V was on average 1.0 eV from the measured one and its dE/dP 7 meV per GPa, though a soft crystal's error per GPa can be many times that."}, "notes": ["The remaining notes are on the crystal's structure and ground state.", "The gap in r²SCAN+rVV10 is typically 20 to 30% too narrow, by our tests."], "caution": "Some of these results are doubtful; see the notes after them.", "structure": {"cell": {"a": 6.913, "b": 11.931, "c": 6.947, "beta": 110.93}, "sites": [["In", "4a", 0, 0.0896, 0], ["Ga", "4a", 0.0278, 0.253, 0.4988], ["Se", "4a", 0.1101, 0.4147, 0.3536], ["Se", "4a", 0.1479, 0.269, 0.8776], ["Se", "4a", 0.1769, 0.0862, 0.4027]], "relaxed_in": "r²SCAN+rVV10", "starting_structure": "a calculated one from the Open Quantum Materials Database"}, "values": {"gap_slope_with_pressure_meV_per_GPa": 14.1, "gap_slope_with_log_volume_eV": -0.47, "least_direct_gap_slope_with_log_volume_eV": -0.47, "hydrostatic_bulk_modulus_GPa": 33.4}, "ground_state": {"method": "r²SCAN+rVV10", "program": "dft", "energy_above_hull_meV_per_atom": 17, "band_gap_eV": 1.28, "magnetic_order": "none"}, "notes_on_the_results": {"notes": ["With 2% less and more volume (steps of 0.02 in ln V), and the shape and atoms relaxed, the pressure changes by +0.71 and −0.63 GPa, which is a bulk modulus of 33.4 GPa. Each 1% of volume changes a by 0.32%, b by 0.41% and c by 0.30%, and the angles too.", "The r²SCAN+rVV10 gap changes by +10 meV when squeezed and by −9 meV when stretched, so dE/d ln V is −0.47 eV and dE/dP is 14.1 meV per GPa.", "The gap stays direct, so the least direct gap has nearly the same slope.", "A slope of under 1 eV in the volume is within the method's error, so even its sign is unsure.", "The remaining notes are on the crystal's structure and ground state.", "The crystal lies 17 meV per atom above another structure of this formula, one from the Materials Project in space group P6_1."]}, "run_times": {"this_property": ["r²SCAN+rVV10 relaxation in a fixed cell, 7 runs (10 atoms, 160 k-points): from 15 s (1 step) to 54 s (5 steps) on 16 vCPUs (AMD EPYC), summing to 4.2 min.", "r²SCAN+rVV10 single point with band energies, 3 runs (10 atoms, 32 k-points, bands at 56 k-points): 10 to 11 s each on 16 vCPUs (AMD EPYC), summing to 32 s.", "Together these used 75 vCPU-minutes."]}}